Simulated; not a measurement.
{"formula": "C30H28F4N12O6", "space_group": "P-1", "property": "effective masses", "method": {"name": "r²SCAN+rVV10 without spin–orbit coupling or phonons, as the bare bands' conductivity masses, averaged over each edge's carriers at 300 K", "program": "The DFT code and BoltzTraP2 26.3.1"}, "notes": ["A carrier's mass is the harmonic mean over directions.", "The distance to the next band is the least at one k-point, among the states within 0.1 eV of the edge.", "A density-of-states mass gives the effective density of states at 300 K, and can lie under the conductivity mass where a band isn't parabolic.", "Values are capped at 50 mₑ. A heavier mass is only rough, and the interpolation's noise can make it far too light.", "Coordinates of k are in the reciprocal axes of the conventional cell.", "The remaining notes are on the crystal's structure and ground state.", "In a crystal of molecules, the gap in r²SCAN+rVV10 was typically 35 to 45% narrower than by G₀W₀ in our tests."], "structure": {"cell": {"a": 8.339, "b": 9.754, "c": 10.403, "alpha": 76.1, "beta": 86.17, "gamma": 75.84}, "sites": [["C", "2i", 0.0068, 0.1316, 0.1236], ["C", "2i", 0.0429, 0.6502, 0.6298], ["C", "2i", 0.0804, 0.5467, 0.7482], ["C", "2i", 0.1187, 0.193, 0.8932], ["C", "2i", 0.1226, 0.6184, 0.5161], ["C", "2i", 0.1916, 0.9429, 0.197], ["C", "2i", 0.1942, 0.4135, 0.755], ["C", "2i", 0.2258, 0.303, 0.8876], ["C", "2i", 0.2374, 0.4896, 0.5164], ["C", "2i", 0.2679, 0.3891, 0.636], ["C", "2i", 0.3033, 0.9776, 0.6008], ["C", "2i", 0.3303, 0.5458, 0.1552], ["C", "2i", 0.4022, 0.6817, 0.9833], ["C", "2i", 0.4072, 0.2174, 0.9109], ["C", "2i", 0.4207, 0.005, 0.4896], ["H", "2i", 0.0449, 0.2465, 0.3751], ["H", "2i", -0.0074, 0.2531, 0.866], ["H", "2i", 0.0194, 0.5692, 0.8387], ["H", "2i", 0.0987, 0.7771, 0.8894], ["H", "2i", 0.0703, 0.9887, 0.6359], ["H", "2i", 0.1667, 0.122, 0.8258], ["H", "2i", 0.217, 0.4563, 0.9838], ["H", "2i", 0.2617, 0.8472, 0.2631], ["H", "2i", 0.2692, 0.4688, 0.2189], ["H", "2i", 0.3024, 0.4673, 0.4276], ["H", "2i", 0.3729, 0.035, 0.3897], ["H", "2i", 0.4149, 0.1436, 0.0083], ["H", "2i", 0.4143, 0.7455, 0.8842], ["H", "2i", 0.4499, 0.153, 0.8379], ["O", "2i", 0.151, 0.0029, 0.558], ["O", "2i", 0.1708, 0.3701, 0.9933], ["O", "2i", 0.3432, 0.9375, 0.7174], ["N", "2i", 0.0525, 0.0313, 0.2338], ["N", "2i", 0.1125, 0.1035, 0.0255], ["N", "2i", 0.2327, 0.9825, 0.0712], ["N", "2i", 0.305, 0.5899, 0.0225], ["N", "2i", 0.4354, 0.6044, 0.1998], ["N", "2i", 0.4808, 0.6909, 0.0878], ["F", "2i", 0.0861, 0.7151, 0.3994], ["F", "2i", 0.3747, 0.2614, 0.6331]], "relaxed_in": "r²SCAN+rVV10", "starting_structure": "a measured one from the Crystallography Open Database"}, "values": {"electron_mass_mₑ": "over 50", "electron_masses_by_direction_mₑ": {"at 2° from a": 36, "at 22° from b": "over 50", "at 19° from the normal to the ab plane": "over 50"}, "electron_density_of_states_mass_mₑ": 13, "effective_density_of_conduction_states_at_300_K_per_cm3": 1.2e+21, "conduction_bottom_at": "zone-boundary point k = (0.5, 0, 0)", "distance_to_the_next_conduction_band_eV": 1.34, "hole_mass_mₑ": 10, "hole_masses_by_direction_mₑ": {"at 11° from [1−11]": 6.4, "at 22° from [11−1]": 7.7, "at 12° from [1−1−1]": "over 50"}, "hole_density_of_states_mass_mₑ": 6.3, "effective_density_of_valence_states_at_300_K_per_cm3": 4e+20, "valence_top_at": "zone-boundary point k = (0, 0.5, 0.5)", "distance_to_the_next_valence_band_eV": 0.09}, "ground_state": {"method": "r²SCAN+rVV10", "program": "dft", "energy_above_hull_meV_per_atom": 298, "magnetic_order": "none"}, "notes_on_the_results": {"notes": ["Electrons, whose edge lies at the zone-boundary point k = (0.5, 0, 0): 35.8 mₑ at 2° from a, 360 at 22° from b and 580 at 19° from the normal to the ab plane, with a harmonic mean of 92. Their density-of-states mass, with all bands and valleys, is 13.3 mₑ. At the edge's own wavevector, the next band lies 1.45 eV higher. Among the states within 0.1 eV of the edge, that vertical distance falls to about 1.34 eV.", "Holes, whose edge lies at the zone-boundary point k = (0, 0.5, 0.5): 6.43 mₑ at 11° from [1−11], 7.73 at 22° from [11−1] and 61 at 12° from [1−1−1], with a harmonic mean of 9.95. Their density-of-states mass, with all bands and valleys, is 6.32 mₑ. At the edge's own wavevector, the next band lies 0.22 eV lower. Among the states within 0.1 eV of the edge, that vertical distance falls to about 0.09 eV."], "on_the_method": {"known_error": "We have no test on crystals of molecules or on bands as narrow as its electrons' and holes', whose masses depend strongly on the functional, and whose real carriers often hop as small polarons."}}, "run_times": {"this_property": ["r²SCAN+rVV10 single point with band energies, 4 runs (80 atoms, 12 k-points): from 18 s (bands at 38 k-points) to 98 s (bands at 320 k-points) on 16 vCPUs (Intel Xeon), summing to 4.9 min.", "BoltzTraP2, band interpolation and Boltzmann transport (80 atoms, 4 bands, 193 irreducible k-points): 2 s on 4 vCPUs (Intel Xeon).", "Together these used 78 vCPU-minutes."]}}